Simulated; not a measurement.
{"formula": "Cs2Pt3S4", "space_group": "Fmmm", "property": "Seebeck coefficient against doping and temperature", "of": {"carriers": "holes"}, "method": {"name": "Boltzmann equation at a constant relaxation time, on HSE06's bands with spin–orbit coupling, as our own script fitted them to its levels and r²SCAN's", "program": "The DFT code and BoltzTraP2 26.3.1", "known_error": "In our only tests with gaps over 1 eV in r²SCAN, on three oxides and TiCoSb, whose gaps reach 2.2 eV, it fell short of all 14 measured coefficients, typically by a third."}, "notes": ["BoltzTraP2 interpolated the bands from 313 k-points that symmetry leaves distinct, and misses further points near the edges by about 1 meV.", "Each mass is that of one parabolic band with as many holes and the same conductivity or Seebeck coefficient.", "The values without an axis are for grains of all orientations side by side.", "While one sign of carrier conducts, the coefficient depends on how the relaxation time changes with energy, and not on its length. The second set of values has scattering in proportion to the density of states, which in doped crystals missed measurements by more, nearly always falling short, and sometimes had the wrong sign.", "Doping only moves the Fermi level in the static crystal's bands, which is crude at 10²¹ per cm³. Phonon drag and polarons are left out, and whether the crystal can be so doped or so heated isn't calculated.", "The remaining notes are on the crystal's structure and ground state.", "The gap in r²SCAN+rVV10 is typically 20 to 30% too narrow, by our tests."], "caution": "The crystal's structure or ground state is in some doubt; see the notes after the results.", "values": {"net_doping_per_cm3": [1e+18, 1e+19, 1e+20, 1e+21], "seebeck_coefficient_microvolt_per_K": {"300 K": [543, 348, 176, 82], "600 K": [684, 486, 295, 130], "900 K": [749, 551, 354, 168]}, "seebeck_coefficient_with_scattering_by_density_of_states_microvolt_per_K": {"300 K": [463, 268, 91, -33], "600 K": [582, 385, 191, 21], "900 K": [657, 459, 262, 77]}, "seebeck_coefficient_by_axis_microvolt_per_K": {"a": {"300 K": [564, 369, 203, 108], "600 K": [718, 521, 328, 158], "900 K": [779, 580, 383, 194]}, "b": {"300 K": [538, 343, 171, 71], "600 K": [672, 475, 282, 115], "900 K": [736, 538, 342, 154]}, "c": {"300 K": [533, 338, 161, 61], "600 K": [662, 464, 272, 108], "900 K": [724, 526, 330, 142]}}, "conductivity_over_relaxation_time_1e18_per_ohm_m_s": {"300 K": [0.019, 0.19, 1.7, 9.5], "600 K": [0.01, 0.099, 0.94, 6.5], "900 K": [0.0059, 0.059, 0.57, 4.6]}, "conductivity_over_relaxation_time_by_axis_1e18_per_ohm_m_s": {"a": {"300 K": [0.014, 0.14, 1.3, 10], "600 K": [0.0095, 0.095, 0.92, 7.5], "900 K": [0.0065, 0.065, 0.64, 5.6]}, "b": {"300 K": [0.025, 0.25, 2.2, 12], "600 K": [0.012, 0.12, 1.2, 7.6], "900 K": [0.0069, 0.069, 0.67, 5.1]}, "c": {"300 K": [0.017, 0.17, 1.5, 6.6], "600 K": [0.008, 0.079, 0.73, 4.5], "900 K": [0.0042, 0.042, 0.4, 3.0]}}, "fermi_level_below_the_valence_band_top_eV": {"300 K": [-0.1, -0.03, 0.04, 0.14], "600 K": [-0.28, -0.16, -0.04, 0.1], "900 K": [-0.51, -0.33, -0.15, 0.05]}, "conductivity_mass_in_electron_masses": {"300 K": [1.5, 1.5, 1.7, 3.0], "600 K": [2.8, 2.8, 3.0, 4.3], "900 K": [4.8, 4.8, 4.9, 6.2]}, "seebeck_mass_in_electron_masses": {"300 K": [1.5, 1.5, 1.7, 2.9], "600 K": [2.2, 2.2, 2.3, 2.5], "900 K": [2.4, 2.4, 2.4, 2.4]}, "highest_power_factor_over_relaxation_time_1e10_W_per_m_K2_s": {"300 K": 6.8, "600 K": 12, "900 K": 13}, "doping_at_that_power_factor_per_cm3": {"300 K": 6e+20, "600 K": 5e+20, "900 K": 8e+20}, "seebeck_coefficient_at_that_power_factor_microvolt_per_K": {"300 K": 98, "600 K": 171, "900 K": 189}, "with_a_coefficient_of_at_least_100_microvolt_per_K": {"highest_power_factor_over_relaxation_time_1e10_W_per_m_K2_s": {"300 K": 6.8}, "doping_at_that_power_factor_per_cm3": {"300 K": 6e+20}, "seebeck_coefficient_at_that_power_factor_microvolt_per_K": {"300 K": 101}}, "gap_of_these_bands_eV": 2.59}, "structure": {"cell": {"a": 6.414, "b": 10.937, "c": 13.447}, "sites": [["Cs", "8i", 0, 0, 0.3444], ["Pt", "4a", 0, 0, 0], ["Pt", "8e", 0.25, 0.25, 0], ["S", "16m", 0, 0.168, 0.1098]], "relaxed_in": "r²SCAN+rVV10", "starting_structure": "a measured one from the Crystallography Open Database"}, "ground_state": {"method": "r²SCAN+rVV10", "program": "dft", "energy_above_hull_meV_per_atom": 0, "magnetic_order": "none"}, "notes_on_the_results": {"notes": ["The bands are r²SCAN's, corrected by a fit to HSE06's own levels at 50 k-points. Near the edges the fit misses a point that is left out of it by about 7 meV, on average.", "The bands have a gap of 2.59 eV, against a gap of 1.78 eV in r²SCAN with spin–orbit coupling.", "Within 0.3 eV of their top, the valence bands have maxima at the zone-boundary point k = (0, 1, 1) (one valley), at Γ (one valley, 0.11 eV lower) and at the zone-boundary point k = (0.5, 0.5, 0.5) (2 valleys, 0.19 eV lower). Here k is in the reciprocal axes of the conventional cell. Valleys with a barrier of under 15 meV between them count as one.", "The highest power factor is sought among the dopings of 10¹⁷ to 10²¹ per cm³ that give the coefficient the carriers' own sign, and leave the Fermi level within 0.5 eV of the gap. At 300 K its coefficient is under 100 μV/K in size, so the carriers' own conduction of heat would leave a poor thermoelectric.", "The remaining notes are on the crystal's structure and ground state.", "Learned potentials relaxed some other structures of this formula and put them higher, and DFT didn't calculate them, so one may still be lower."]}, "run_times": {"this_property": ["r²SCAN single point, 2 runs (9 atoms): 10 s (45 k-points) and 19 s (192 k-points) on 4 vCPUs.", "r²SCAN single point with band energies, 3 runs (9 atoms, 45 k-points): from 10 s (bands at 50 k-points) to 24 s (bands at 73 k-points) on 4 vCPUs, summing to 46 s.", "r²SCAN+SOC single point with band energies, 7 runs (9 atoms, 45 k-points): from 7 s (bands at 8 k-points) to 23 s (bands at 85 k-points) on 16 vCPUs (AMD EPYC), summing to 1.8 min.", "Gaussian-process model of a hybrid's correction to the bands, 4 runs: 1 to 2 s each on 4 vCPUs (Intel Xeon), summing to 6 s.", "HSE06+SOC single point with band energies, 3 runs (9 atoms, 3×3×3 k-mesh, light settings): from 41 s (bands at 12 k-points) to 75 s (bands at 18 k-points) on 16 vCPUs (AMD EPYC), summing to 3.0 min.", "BoltzTraP2, band interpolation and Boltzmann transport (9 atoms, 7 bands, 313 irreducible k-points): 4 s on 4 vCPUs (Intel Xeon).", "BoltzTraP2, band interpolation and search for valleys (9 atoms, 7 bands, 313 irreducible k-points): 2 s on 4 vCPUs (Intel Xeon).", "Together these used 82 vCPU-minutes."]}}